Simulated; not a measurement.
{"formula": "MgGaN", "space_group": "P4/nmm", "property": "electric field gradients and quadrupole couplings", "method": {"name": "r²SCAN", "program": "dft", "known_error": "In our tests on 74 crystals, 83 quadrupole couplings of various elements lay typically 10% from the measured ones, and within 25% four times in five, though small ones can be far off."}, "notes": ["The gradients are for atoms at rest. Vzz is the tensor's principal value of largest size. A coupling is the size of eQVzz/h, for the isotope's tabulated quadrupole moment Q (Stone, IAEA, INDC(NDS)-0833, 2021)."], "caution": "Some of these results are doubtful; see the notes after them.", "values": {"sites": {"Mg": {"Vzz_1e21_V_per_m2": 1.59, "asymmetry": 0.0, "isotope": "25Mg", "quadrupole_coupling_size_MHz": 7.67, "highest_NQR_line_MHz": 2.3}, "Ga": {"Vzz_1e21_V_per_m2": -15.5, "asymmetry": 0.0, "Vzz_axis": "along c (towards a neighbouring N)", "isotope": "69Ga", "quadrupole_coupling_size_MHz": 64.3, "highest_NQR_line_MHz": 32.1}, "N": {"Vzz_1e21_V_per_m2": 3.9, "asymmetry": 0.0, "isotope": "14N", "quadrupole_coupling_size_MHz": 1.93, "highest_NQR_line_MHz": 1.45}}}, "structure": {"origin_choice": 2, "cell": {"a": 3.176, "c": 7.443}, "sites": [["Mg", "2c", 0.25, 0.25, 0.1271], ["Ga", "2c", 0.25, 0.25, 0.5909], ["N", "2c", 0.25, 0.25, 0.8401]], "relaxed_in": "r²SCAN", "starting_structure": "a guess, made by putting other elements into another crystal's structure, and relaxing or resizing it with learned potentials"}, "ground_state": {"method": "r²SCAN", "program": "dft", "energy_above_hull_meV_per_atom": 70, "magnetic_order": "none"}, "notes_on_the_results": {"notes": ["By Löwdin's projections, Ga's p orbital along the axis of Vzz holds 0.71 electrons, and the two across it 0.65 each on average. These counts move charge from anions to cations, so they compare only between sites with like neighbours, and to about 0.03 electron. In our tests an imbalance of under 0.2 electron followed the gradient poorly.", "At Mg and N, a coarser mesh of k-points may change the gradient by up to a quarter, or by 0.04 × 10²¹ V/m² where it is small."]}, "run_times": {"this_property": ["r²SCAN single point with electric field gradients (6 atoms, 5,184 k-points): 8 s on 16 vCPUs (AMD EPYC).", "r²SCAN single point with electric field gradients (6 atoms, 2,352 k-points): 10 s on 4 vCPUs (AMD EPYC).", "r²SCAN single point (6 atoms, 1,152 k-points): 9 s on 4 vCPUs (AMD EPYC).", "Together these used 3.4 vCPU-minutes."]}}